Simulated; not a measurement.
{"formula": "Ru4Ir5Zn", "space_group": "P4/mmm", "property": "relaxed structure and formation energy", "method": {"name": "r²SCAN", "program": "dft", "known_error": "On alloys and other crystals with few anions or none in our tests, it missed measured formation enthalpies by 0.05 eV per atom and volumes by 1.5% on average. Its competing phases and elements may have used any of our builds. Put on one zero, their energies agreed within 0.13 meV per atom in nine of ten, but about one magnetic run in fifty ended in another state."}, "notes": ["A learned potential took the relaxation's first steps, and DFT finished it. No distortion of lower symmetry was looked for, except any that an order of spins or orbitals brings, so the crystal may be unstable against one.", "The values with spin–orbit coupling rest on a further run, with no atom moved. All the others leave it out.", "The hull is built from a list of measured and predicted phases of these elements, in the same method. Most of those were relaxed by a learned potential and then loosely by DFT, which in a few left the potential's cell as it was.", "In our tests the cohesive energies of 22 transition metals missed by 0.4 eV per atom on average, and a compound carries its elements' errors in proportion.", "The states at the Fermi level are averaged over about 0.1 eV.", "A label such as Ru1 counts that element's sites, in the structure's order.", "The formation energy is relative to hcp Ru, fcc Ir and hcp Zn.", "Our list of phases has no other structure of this formula, so none was compared."], "values": {"formation_energy_eV_per_atom": -0.065, "energy_above_hull_meV_per_atom": 25, "cohesive_energy_eV_per_atom": 6.29, "band_gap_eV": 0.0, "states_at_fermi_level_per_eV_per_atom": 0.8, "unenhanced_sommerfeld_coefficient_mJ_per_K2_per_mol_of_atoms": 1.89, "density_g_per_cm3": 17.13, "volume_Å3_per_atom": 13.87, "magnetic_order": "none", "formation_energy_with_spin_orbit_eV_per_atom": -0.069, "band_gap_with_spin_orbit_eV": 0.0, "states_at_fermi_level_with_spin_orbit_per_eV_per_atom": 0.79, "dimensions_of_bonding": 3, "is_polar": false, "nearest_neighbours_Å": {"Ru–Ir": 2.63, "Zn–Zn": 2.7}, "neighbours": {"Ru1": "8 Ir (4 at 2.69 and 4 at 2.70 Å) and 4 Ru at 2.70 Å [cuboctahedron]", "Ru2": "8 Ir (4 at 2.63 and 4 at 2.73 Å) and 4 Ru at 2.70 Å [cuboctahedron]", "Ir1": "8 Ru at 2.70 Å and 4 Ir at 2.70 Å [cuboctahedron]", "Ir2": "8 Ru (4 at 2.69 and 4 at 2.73 Å) and 4 Ir at 2.70 Å [cuboctahedron]", "Ir3": "4 Ru at 2.63 Å, 4 Ir at 2.70 Å and 4 Zn at 2.72 Å [cuboctahedron]", "Zn": "4 Zn at 2.70 Å and 8 Ir at 2.72 Å [cuboctahedron]"}, "shortest_distances_of_other_pairs_Å": {"Ru–Zn": 3.74}, "lowest_mixture_of_other_formulas": [{"formula": "RuIr", "space_group": "Pmma", "share_of_atoms": 0.8, "formation_energy_eV_per_atom": -0.052, "structure_is_from": "our own calculations"}, {"formula": "IrZn", "space_group": "C2/m", "share_of_atoms": 0.2, "formation_energy_eV_per_atom": -0.24, "structure_is_from": "OQMD"}], "energy_above_that_mixture_meV_per_atom": 25}, "structure": {"cell": {"a": 2.703, "c": 18.983}, "sites": [["Ru", "2g", 0, 0, 0.1006], ["Ru", "2g", 0, 0, 0.303], ["Ir", "1c", 0.5, 0.5, 0], ["Ir", "2h", 0.5, 0.5, 0.2], ["Ir", "2h", 0.5, 0.5, 0.3979], ["Zn", "1b", 0, 0, 0.5]], "relaxed_in": "r²SCAN", "before_relaxation": {"source": "a calculated one from the Alexandria database", "space_group": "P4/mmm", "cell": {"a": 2.729, "c": 19.137}, "sites": [["Ru", "2g", 0, 0, 0.1002], ["Ru", "2g", 0, 0, 0.3023], ["Ir", "1c", 0.5, 0.5, 0], ["Ir", "2h", 0.5, 0.5, 0.2001], ["Ir", "2h", 0.5, 0.5, 0.3978], ["Zn", "1b", 0, 0, 0.5]]}}, "notes_on_the_results": {"notes": ["No lower state came from starting with parallel or opposed spins."]}, "run_times": {"relaxation_and_ground_state": ["The learned potential PET-MAD, first guess at the structure, which DFT may not use (10 atoms): 15 s on 4 vCPUs (AMD EPYC).", "r²SCAN single point, 21 runs: from 9 s (10 atoms, 256 k-points, light settings) to 60 s (20 atoms, 128 k-points, spin-polarised, light settings) on 4 vCPUs (Intel Xeon), summing to 9.2 min.", "r²SCAN relaxation (10 atoms, 256 k-points, 5 steps): 25 s on 4 vCPUs (Intel Xeon).", "r²SCAN single point with band energies (10 atoms, 400 k-points, bands at 198 k-points): 10 s on 16 vCPUs (Intel Xeon).", "r²SCAN single point with density of states (10 atoms, 162 k-points, 1,296-point k-mesh for the density of states): 16 s on 4 vCPUs (Intel Xeon).", "r²SCAN+SOC single point with density of states (10 atoms, 162 k-points, 1,296-point k-mesh for the density of states): 37 s on 16 vCPUs (Intel Xeon).", "Together these used 53 vCPU-minutes."]}}